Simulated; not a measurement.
{"formula": "Ca3Rh2Ge2", "space_group": "Pbcm", "property": "orbital make-up of the electronic states", "method": {"name": "r²SCAN, with Löwdin's projections of the states", "program": "our DFT code", "known_error": "In our tests on 61 crystals, our DFT code and VASP agreed within 0.05 eV on a centre and 1 point on a share nine times in ten, but another choice of orbitals often changes a share by 10 to 60% of itself, and typically moves a centre by 0.1 eV, or by 0.3 for an early metal's d and 0.7 for a metal's p."}, "notes": ["Our DFT code projects the states on free atoms' orbitals, made orthogonal by Löwdin's method, and our own script averages over energy, so counts and shares are approximate.", "A shell's centre is the mean energy of the middle 80% of its filled states, over all its element's atoms, and its marks are the means around their 10% and 90% points. Its count includes its share of the bonds, so a formally empty shell has one too.", "Energies are from the Fermi level, and states are counted down to −12 eV, or −17 for Ge 4s and Ge 4p. A shell may have gaps between its marks, so its centre is a mean and needn't be a level. Weight in a distant band can pull a mark far out, and the centre too.", "Densities of states are of both spins, and are converged to about 5%, except beside narrow peaks and in dips. Those at the Fermi level are averaged over about 0.1 eV, so beside a steep edge they take in its tail.", "The rest of the states lies in shells that aren't named, such as most elements' outer s, or in no orbital, as between the atoms. Most metals' empty p shells aren't projected on, so their neighbours' counts and shares take in part of that weight.", "The empty d shell of Ca is projected on for the shares, and not for the counts.", "The d shell of Ca is wide enough to take in part of the neighbours' states, so its weight at the Fermi level can be too high."], "values": {"filled_shells": {"Rh 4d": {"electrons_per_atom": 8.7, "centre_eV": -2.2, "lower_mark_eV": -3.7, "upper_mark_eV": -1.0}, "Ge 4s": {"electrons_per_atom": 1.6, "centre_eV": -8.61, "lower_mark_eV": -9.3, "upper_mark_eV": -5.3}, "Ge 4p": {"electrons_per_atom": 3.5, "centre_eV": -2.4, "lower_mark_eV": -4.1, "upper_mark_eV": -0.4}}, "states_at_the_fermi_level_per_eV_per_atom": 0.35, "mean_states_per_eV_per_atom_in_ranges_from_the_fermi_level": {"−1.5 to 0 eV": 0.62, "−0.3 to 0 eV": 0.49, "0 to 0.3 eV": 0.3, "0 to 1.5 eV": 0.43}, "shares_at_the_fermi_level_percent": {"Ge 4p": 37, "Rh 4d": 32, "Ca 3d": 20, "Ge 4s": 1, "the rest": 10}, "states_at_the_fermi_level_per_eV_per_atom_of_its_element": {"Ca 3d": 0.16, "Rh 4d": 0.39, "Ge 4s": 0.014, "Ge 4p": 0.45}}, "structure": {"cell": {"a": 5.727, "b": 7.763, "c": 13.516}, "sites": [["Ca", "4d", 0.1336, 0.2362, 0.25], ["Ca", "8e", 0.3605, 0.6071, 0.599], ["Rh", "8e", 0.1367, 0.5278, 0.0905], ["Ge", "4c", 0.1047, 0.25, 0], ["Ge", "4d", 0.3484, 0.5855, 0.25]], "relaxed_in": "r²SCAN", "starting_structure": "a calculated one from the Alexandria database"}, "ground_state": {"method": "r²SCAN", "program": "our DFT code", "energy_above_hull_meV_per_atom": 0, "magnetic_order": "none"}, "notes_on_the_results": {"notes": ["Within 1.5 eV of the Fermi level the density of states, per eV and atom and averaged over about 0.1 eV, is highest (0.83) at −0.85 eV. Within 1.5 eV of the Fermi level it is lowest (0.21) at +0.55 eV."]}, "run_times": {"this_property": ["Our DFT code, r²SCAN single point with density of states, 2 runs (28 atoms, 90 k-points, 540-point k-mesh for the density of states): 2.8 min each on 16 vCPUs (Intel Xeon).", "Of these, the runs added for the analysis of the shells (methods run: r²SCAN) used 45 vCPU-minutes.", "Of these, the runs added for the analysis of the Fermi level (methods run: r²SCAN) used 45 vCPU-minutes.", "A calculation may also rest on runs that weren't added for it."]}}